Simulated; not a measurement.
{"formula": "Fr3Pu2Cl8", "space_group": "P-1", "property": "relaxed structure and formation energy", "method": {"name": "r²SCAN+rVV10", "program": "dft", "known_error": "On compounds of Pa to Cm in our tests, with or without rVV10, it missed over 50 measured formation enthalpies by 0.07 to 0.08 eV per atom and 147 volumes by 2.2% on average."}, "notes": ["DFT took every step of the relaxation. No distortion of lower symmetry was looked for, except any that an order of spins or orbitals brings, so the crystal may be unstable against one.", "The values with spin–orbit coupling rest on a further run, with no atom moved and the spins started along c. All the others leave it out. With Pa to Cm we haven't tested the coupling's effect on the formation energy against measurement, and it can differ much between functionals and between programs.", "The hull is built from a list of measured and predicted phases of these elements, in the same method. Most of those were relaxed by a learned potential and then loosely by DFT, which in a few left the potential's cell as it was.", "The density takes Pu's mass number as 244.", "A label such as Fr1 counts that element's sites, in the structure's order.", "Nearly all the compounds of Fr from which the hull is built are copies of like elements' compounds, so a missing competing phase is likelier than usual.", "A partly filled 5f shell has several states in r²SCAN, and a calculation can end in one that is up to 0.1 eV per atom above the lowest, with another gap and another ranking of the magnetic orders.", "The moments on plutonium are the spins alone, without the orbital moment, which opposes the spin and is usually as large or larger. The real moments on plutonium, and their order, may be quite different, or they may vanish. With five 5f electrons plutonium's real moment is about 1 μB at most, and with six it is zero, so a larger spin here doesn't mean a larger real moment.", "Francium and plutonium have no stable isotopes, so this crystal is radioactive.", "r²SCAN+rVV10 can choose the wrong magnetic order, or give one to a crystal that really has none."], "caution": "Some of these results are doubtful; see the notes after them.", "structure": {"cell": {"a": 7.174, "b": 7.288, "c": 10.239, "alpha": 113.41, "beta": 90.37, "gamma": 105.54}, "sites": [["Fr", "1a", 0, 0, 0], ["Fr", "2i", 0.3953, 0.7555, 0.1755], ["Pu", "2i", 0.2539, 0.494, 0.6118], ["Cl", "2i", 0.0257, 0.7605, 0.6317], ["Cl", "2i", 0.1101, 0.352, 0.8164], ["Cl", "2i", 0.4937, 0.2441, 0.4976], ["Cl", "2i", 0.5294, 0.7533, 0.8481]], "relaxed_in": "r²SCAN+rVV10", "before_relaxation": {"source": "a guess, made by putting other elements into another crystal's structure, with its cell estimated from like compounds, by learned potentials and a fit to DFT's volumes", "space_group": "P-1", "cell": {"a": 7.35, "b": 8.388, "c": 10.115, "alpha": 110.74, "beta": 90.94, "gamma": 112.95}, "sites": [["Fr", "1a", 0, 0, 0], ["Fr", "2i", 0.4643, 0.8716, 0.2294], ["Pu", "2i", 0.2397, 0.4777, 0.6145], ["Cl", "2i", 0.0433, 0.7181, 0.6501], ["Cl", "2i", 0.0595, 0.2478, 0.7564], ["Cl", "2i", 0.4857, 0.2874, 0.5128], ["Cl", "2i", 0.491, 0.7477, 0.8686]]}}, "values": {"formation_energy_eV_per_atom": -2.361, "energy_above_hull_meV_per_atom": 33, "band_gap_eV": 0.23, "gap_is_direct": true, "least_direct_gap_eV": 0.23, "density_g_per_cm3": 5.1, "volume_Å3_per_atom": 36.11, "magnetic_order": "ferromagnetic", "kind_of_order_is_decided_in_this_method": false, "net_moment_μB_per_formula_unit": 11.0, "formation_energy_with_spin_orbit_eV_per_atom": -2.327, "band_gap_with_spin_orbit_eV": 0.22, "dimensions_of_bonding": 3, "is_polar": false, "nearest_neighbours_Å": {"Pu–Cl": 2.76, "Fr–Cl": 3.39}, "neighbours": {"Fr1": "6 Cl (2 at 3.39, 2 at 3.50 and 2 at 3.68 Å)", "Fr2": "8 Cl at 3.44 to 3.84 Å [1 more Cl at 4.48 Å]", "Pu": "6 Cl at 2.76 to 2.84 Å [PuCl₆ octahedron, angles 78 to 103°]", "Cl1": "2 Pu at 2.81 and 2.82 Å (101° apart) and 1 Fr at 3.50 Å", "Cl2 and Cl4": "1 Pu at 2.76 to 2.77 Å and 4 Fr at 3.39 to 3.84 Å", "Cl3": "2 Pu at 2.77 and 2.84 Å (98° apart) and 2 Fr at 3.44 and 3.65 Å"}, "lowest_mixture_of_other_formulas": [{"formula": "Pu2Cl5", "space_group": "C2/c", "share_of_atoms": 0.538, "formation_energy_eV_per_atom": -2.505, "structure_is_from": "OQMD"}, {"formula": "FrCl", "space_group": "Pm-3m", "share_of_atoms": 0.462, "formation_energy_eV_per_atom": -2.266, "structure_is_by_analogy": true}], "energy_above_that_mixture_meV_per_atom": 33}, "notes_on_the_results": {"notes": ["The crystal's relaxation moved far from the starting structure.", "Through its 6 Cl, Pu shares edges with 2 Pu. That count leaves out Fr.", "The formation energy is relative to bcc Fr (a calculated form, as the solid has never been made), distorted δ-Pu (not its usual form, antiferromagnetic in r²SCAN+rVV10, unlike the real metal) and Cl₂ molecules.", "Another structure of this formula, one built by analogy with a form of Cs₃Pu₂Cl₈, in space group P-1 too but with its atoms arranged differently, lies 7 meV per atom above the crystal.", "The magnetic order is undecided, since the lowest states are too close to rank with confidence.", "The band gap is direct, at the zone-boundary point k = (0.5, −0.5, 0). Both edges of the gap belong to the majority spin. The valence bands are as high at the zone-boundary point k = (0.5, −0.5, 0.5), to within 0.01 eV. The conduction bands are as low at the zone-boundary point k = (0.5, 0, 0), to within 0.01 eV. r²SCAN puts the filled 5f levels of plutonium too high and the empty ones too low, so the real gap may be much wider than r²SCAN's, as it was by 1.5 to 2 eV in our tests of three dioxides. Here k is in the reciprocal axes of the conventional cell.", "Spin–orbit coupling changes the gap by at most a third, and on average narrows the direct gaps by under a third of the least one, so the bands are taken not to be inverted by it."]}, "run_times": {"relaxation_and_ground_state": ["r²SCAN+rVV10 single point, 30 runs (spin-polarised): from 39 s (26 atoms, 24 k-points, light settings) to 11 min (26 atoms, 32 k-points, light settings) on 16 vCPUs, summing to 85 min.", "r²SCAN+rVV10 relaxation, unconverged (13 atoms, 48 k-points, spin-polarised, 30 steps): 72 min on 16 vCPUs (Intel Xeon).", "r²SCAN+rVV10 relaxation, 3 runs (13 atoms, spin-polarised): from 5.2 min (90 k-points, 2 steps) to 7.3 min (112 k-points, 2 steps) on 16 vCPUs (Intel Xeon), summing to 19 min.", "r²SCAN+rVV10 relaxation (26 atoms, 56 k-points, spin-polarised, 2 steps): 27 min on 32 vCPUs (Intel Xeon).", "r²SCAN+rVV10 relaxation, with its SCF unconverged (26 atoms, 56 k-points, spin-polarised): 18 min on 16 vCPUs (Intel Xeon).", "r²SCAN+rVV10 single point with band energies, 3 runs (13 atoms, spin-polarised): from 46 s (32 k-points, bands at 20 k-points) to 5.5 min (112 k-points, bands at 186 k-points) on 16 vCPUs, summing to 11 min.", "r²SCAN+rVV10+SOC single point with band energies, 2 runs (13 atoms, 32 k-points): 3.4 min (bands at 20 k-points) and 30 min (with a search for the band edges over many further k-points) on 16 vCPUs.", "Together these used 78 vCPU-hours."]}}